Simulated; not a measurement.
{"formula": "Cu2MgO4", "space_group": "I4_1/a", "property": "point defect", "of": {"defect": "Li on Mg's site"}, "method": {"name": "r²SCAN supercell at one k-point, searched from several starting structures in PBEsol, relaxed in VASP, given its energies by single points in our DFT code, corrected for its size, and set against HSE06's band edges", "program": "VASP 6.6.1 for the supercells' structures, with our DFT code for their energies, our DFT code for the band edges and the permittivity, and pydefect 0.10.1 for the correction", "known_error": "Twenty-four acceptors' levels were 0.26 eV from measured ones on average, and mostly too deep; formation energies were 0.5 eV off for Schottky and Frenkel pairs, nearly all in halides, and a like calculation of neutral oxygen vacancies was 0.8 eV off. All those tests but the oxygen vacancies' had VASP's energies for the supercells, and not our DFT code's. The cells weren't relaxed again in our DFT code, which would usually change the energies only slightly."}, "notes": ["Charges from +3 to −1 were calculated, in a supercell of 84 atoms whose images lie 9.7 Å apart. There, at one mean-value k-point, away from Γ, VASP relaxed 16 defect structures with PBEsol, and then, with r²SCAN, the best at each charge that the defect held. A relaxation stops, often at its first step in the second functional, once it is predicted to gain under 4 meV more in the first or 8 meV in the second, and that gain is counted. One that runs out of steps may have up to 50 meV left. The size correction (after Kumagai and Oba) uses a static permittivity of 11 to 24 by axis.", "This Li has no valence electron left to give once the defect's charge is −1, so at +1 the further holes are on the host's atoms. Only the nearest neighbours are listed, so longer bonds may be left out.", "The remaining notes are on the crystal's structure and ground state.", "In our tests on oxides and fluorides of Cu or Ag that is beyond divalent, the gap in r²SCAN was typically 45 to 65% narrower than HSE06's, which may itself be too wide."], "caution": "Some of these results are doubtful; see the notes after them.", "values": {"host_band_gap_eV": 2.12, "stable_charges": [1, -1], "transition_levels": [{"charges": "+1/-1", "above_valence_band_eV": 0.76, "below_conduction_band_eV": 1.36}], "formation_energy_with_fermi_level_at_valence_band_top_eV": {"+1": 1.22, "-1": 2.74}, "formation_energy_with_fermi_level_in_mid_gap_eV": 1.68, "growth_for_these_energies": {"chemical_potentials_from_elements_at_0_K_eV": {"Li": -3.56, "Mg": -5.95}, "in_equilibrium_with": ["the phases into which the crystal would decompose, in its place", "solid Cu₃O₄ (structure by analogy)", "solid MgO from the Materials Project", "solid LiCuO₂ from OQMD"]}}, "structure": {"origin_choice": 2, "cell": {"a": 5.368, "c": 9.313}, "sites": [["Cu", "8c", 0, 0, 0], ["Mg", "4b", 0, 0.25, 0.625], ["O", "16f", 0.1569, 0.0468, 0.8272]], "relaxed_in": "r²SCAN", "starting_structure": "a calculated one from the Alexandria database"}, "ground_state": {"method": "r²SCAN", "program": "our DFT code", "energy_above_hull_meV_per_atom": 12, "magnetic_order": "none"}, "notes_on_the_results": {"notes": ["Aligned by the mean electrostatic potential, HSE06's valence-band top lies 0.93 eV below r²SCAN's, and its conduction-band bottom 0.33 eV above r²SCAN's, whose gap is 0.86 eV with the supercell's settings. Unless it is said below, a deep level stays put while those edges move, so its depth changes by that edge's shift.", "The formation energies and levels are from single points in our DFT code with r²SCAN, at the same k-point, on the structures that VASP relaxed: the perfect cell's and the defect's at charges of +3, +2, +1, 0 and −1, and also as the trapped hole distorts it. The elements' energies are our DFT code's too, as the chemical potentials are. The structures, the spins, the orbitals that decide which states count and the relaxation that follows a capture are VASP's. So are r²SCAN's own gap and band edges above.", "The level (+1/−1) takes more than one electron at once (negative U), and there the charge 0 lies 0.26 eV higher with its hole self-trapped (and its self-interaction taken out).", "At a charge of −1, it has 8 O at 2.25 to 2.38 Å, where Mg had 8 O at 2.19 to 2.33 Å. At a charge of +1, it has 6 O at 1.98 to 2.32 Å, where Mg had 8 O at 2.19 to 2.33 Å (of which 2 O are now 2.50 to 2.71 Å away), and lies 0.4 Å off the site, and one O atom has moved 0.8 Å off its site, and two O have formed a bond of 1.50 Å.", "By these energies the crystal can't form from O₂ at 1000 K and 1 bar (−1.10 eV for O), so, of the growths that its competing phases allow, the one that needs the least of that gas is taken, whether or not it is the best. These energies put the crystal 10 meV per atom above its competing phases of other formulas, which is within the functional's error, so it is taken as level with them, which narrows the chemical potentials' range or fixes them.", "The following capture's numbers are only for information, and aren't settled, since one of its two states is never stable. At a charge of 0 the defect can capture an electron from the conduction-band bottom, which frees 1.62 eV. The atoms then move, by 1.1 amu^½ Å in mass-weighted distance, and give 0.20 eV to phonons, so the emission peaks at 1.42 eV. Of that relaxation, 0.08 eV is the correction for the cell's size, mostly for the ions' polarisation beyond it. The motion and its forces are only those within the cell. By the forces that set off that motion, the phonons' mean energy is 42 meV, and so the Huang–Rhys factor is 4.9. That makes the band 0.22 eV wide at half its height in the cold, and 0.27 eV at 300 K. The two states' parabolas cross 2.5 eV up, which is the classical barrier to capture without light. Any error in HSE06's gap passes into these energies. This capture is at the level (0/−1), 0.50 eV above the valence-band top and 1.62 eV below the conduction-band bottom. That isn't among the levels above, since the state at a charge of 0 misses being stable by 0.26 eV where it comes nearest. In that state the hole traps itself. 34% of its orbital is on one O, with 9% on another O and 9% on one Cu nearby. The first O's 2 bonds to Cu, of 1.82 Å, shorten by 0.01 Å, its bond to Li, of 2.25 Å, lengthens by 0.19 Å, and its bond to Mg, of 2.28 Å, lengthens by 0.20 Å.", "With the Fermi level at the valence-band top, the formation energy is 2.25 eV at a charge of 0. By these runs that charge is never stable."]}, "run_times": {"this_property": ["Our DFT code, r²SCAN single point (14 atoms, 75 k-points): 3 s on 4 vCPUs (AMD EPYC).", "Our DFT code, HSE06 single point with band energies (14 atoms, 5×5×5 k-mesh, bands at 1 k-point): 47 s on 16 vCPUs (Intel Xeon).", "Our DFT code, r²SCAN single point with band energies (14 atoms, 128 k-points, bands at 4 k-points): 4 s on 4 vCPUs (AMD EPYC).", "Our DFT code, r²SCAN DFPT Γ-point phonons, permittivity and Born charges with their ground state (14 atoms, 6×6×6 k-mesh, further k-points of its own for the field's response): 47 s on 16 vCPUs (AMD EPYC).", "pydefect, finite-size charge corrections, 25 runs: 1 to 4 s each on 4 vCPUs, summing to 62 s.", "Our DFT code, r²SCAN single point, 7 runs (84 atoms, 1 k-point): from 38 s (charged cell) to 97 s (spin-polarised) on 4 vCPUs (Intel Xeon), summing to 6.9 min.", "Our DFT code, r²SCAN single point with band energies (14 atoms, 128 k-points, bands at 16 k-points): 14 s on 4 vCPUs (Intel Xeon).", "Its runs, timed or not, include those on the perfect crystal, and any on an element, but not those behind its hull of competing phases."]}}